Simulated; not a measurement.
{"formula": "Zr3Ga2", "space_group": "P4/mbm", "property": "magnetic ordering temperature, exchange couplings and magnons", "method": {"name": "r²SCAN linear response, with a classical Monte Carlo", "program": "The DFT code and UppASD 6.0.2"}, "notes": ["The spins are turned slightly, with all the electrons free to relax, and the energy is mapped on E = −Σ J e·e over pairs of unit vectors, so a positive J favours parallel spins.", "The Curie–Weiss temperature is much rougher than an ordering temperature, and can have the wrong sign where couplings compete.", "A coupling's neighbours are the number of such pairs that an atom of its first site has, on average.", "An element's sites are numbered as they come in the structure.", "The remaining notes are on the crystal's structure and ground state.", "r²SCAN can give a metal moments that are too large, or that the real one lacks, and can choose the wrong order."], "caution": "Some of these results are doubtful; see the notes after them.", "values": {"neel_temperature_K": 335, "mean_field_temperature_K": 388, "curie_weiss_temperature_K": 40, "model_keeps_the_order": true, "magnon_bandwidth_meV": 181, "fastest_magnon_speed_km_per_s": 60, "slowest_magnon_speed_km_per_s": 41, "mean_spins_with_what_they_induce_μB": {"Zr1": 1.64}, "chief_couplings": [{"pair": "Zr1–Zr1", "distance_Å": 3.73, "neighbours": 2, "spins": "opposed", "J_meV": -5.9}, {"pair": "Zr1–Zr1", "distance_Å": 5.18, "neighbours": 4, "spins": "parallel", "J_meV": 9.3}, {"pair": "Zr1–Zr1", "distance_Å": 6.38, "neighbours": 8, "spins": "opposed", "J_meV": -3.0}, {"pair": "Zr1–Zr1", "distance_Å": 7.45, "neighbours": 2, "spins": "parallel", "J_meV": 2.3}, {"pair": "Zr1–Zr1", "distance_Å": 8.22, "neighbours": 8, "spins": "opposed", "J_meV": -0.9}, {"pair": "Zr1–Zr1", "distance_Å": 9.07, "neighbours": 8, "spins": "parallel", "J_meV": 1.8}]}, "structure": {"cell": {"a": 7.326, "c": 3.725}, "sites": [["Zr", "2a", 0, 0, 0], ["Zr", "4h", 0.1768, 0.6768, 0.5], ["Ga", "4g", 0.3779, 0.8779, 0]], "relaxed_in": "r²SCAN", "starting_structure": "a measured one from the Crystallography Open Database"}, "ground_state": {"method": "r²SCAN", "program": "dft", "energy_above_hull_meV_per_atom": 0, "magnetic_order": "antiferromagnetic"}, "notes_on_the_results": {"notes": ["In this calculation it is a metal.", "All of one atom's couplings add up to: Zr1 +100 meV. In such a sum each counts as positive where it favours this order. The model fades them out between 12 and 24 Å, and each sum is of the faded ones, though the chief couplings are given whole. In the model, parallel spins lie 45 meV per spin above this order, with the structure held.", "In the model this order is stable against every small turn, so no spiral, canting or other order lies lower.", "The magnons are from linear spin-wave theory without anisotropy. The higher magnons would be broadened by the electrons' spin flips.", "The response is on a k-mesh of 250 points, with a smearing of 0.1 eV.", "A metal's distant couplings converge slowly. In our test on 142 metals of up to 16 atoms, by the force theorem, a k-mesh 1.5 times as fine, with the couplings faded out by 36 Å, changed the mean-field temperature by a median 1%. It changed those stiffnesses and magnon speeds that we would give as values by a median 3%, and one in ten by over 14%, and it reversed the order's stability against small turns in 9 of the metals."]}, "run_times": {"this_property": ["r²SCAN single point (20 atoms, 36 k-points, spin-polarised, light settings): 17 s on 4 vCPUs (AMD EPYC).", "r²SCAN single point with exchange couplings (20 atoms, 250 k-points, spin-polarised): 17 min on 16 vCPUs (Intel Xeon).", "UppASD, classical Heisenberg Monte Carlo temperature scan with the model's ground state and spin waves (4 spins and 1,168 couplings per cell, supercells of some thousands of spins): 4.7 min on 2 vCPUs (AMD EPYC).", "Together these used 4.6 vCPU-hours."]}}